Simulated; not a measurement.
{"defect": "interstitial O", "place": "2.6 Å into the amorphous Al₂O₃ from interface 2, amorphous ZrO₂ over amorphous Al₂O₃", "stack": "amorphous ZrO₂ on amorphous Al₂O₃", "series": ["interstitial O in a stack of amorphous ZrO₂ on amorphous Al₂O₃, by its depth at interface 2, amorphous ZrO₂ over amorphous Al₂O₃"], "model": "The clean cell has 250 atoms and is 11.0 × 11.0 Å in the plane. It repeats 12 Å of amorphous ZrO₂ and 11 Å of amorphous Al₂O₃, with no vacuum. The periodic stack has 12 Å of amorphous ZrO₂ and 11 Å of amorphous Al₂O₃, with two abrupt interfaces and no hydrogen. Both glasses were melted and quenched together, with walls to keep their cations from mixing, on the learned potential NEP89, and then annealed on the learned potential PET-MAD, while a restraint kept the layers from polarising along the normal. This one was chosen from 8 that r²SCAN relaxed, by their energies, gaps, built-in fields and odd coordinations. It was made with Hf, of which Zr then replaced all. r²SCAN aged it by keeping whichever of 294 local disturbances lowered it, and relaxed its atoms and its period at a fixed area. The glass rearranged a little on that replacement, with atoms moving by up to 1.3 Å. It is one model of many possible local structures.", "method": "Plane-wave PAW DFT in our DFT code, with waves that fade out about a cutoff of 510 eV and end at 561, the one k-point (¼, ¼, ¼) and 0.01 eV of Gaussian smearing. The meta-GGA r²SCAN and the screened hybrid HSE06 each relaxed all the atoms, at a fixed lattice. The learned potential PET-MAD, which knows no charge, relaxed 76 starts near this site and proposed 32 forms. Rough neutral single points, and then the relaxed states' orbitals, suggested which charges could be stable with the Fermi level between about 0.1 and 5.7 eV on HSE06's scale below. No charge past ±4 was tried, nor past ±2 in a cell that differs from the clean one only by an O atom or an added H. r²SCAN relaxed the likeliest forms, and some that were built by rule, with the charge +2, +1, 0, −1 or −2. In each charge that it held, it also relaxed any new form among the lowest two that another learned potential found from those forms and 32 or more distortions. That search had two rounds, whose starts and forms are counted together, repeats included. The second had more and other distortions, and handed up to twice as many forms to r²SCAN. HSE06 relaxed the lowest of them and further starts, with the charge +2, +1, 0, −1 or −2. Each charge's lowest state was then solved again, in every functional, with a free spin and a search for lower electronic states. A charge counts only if it stays at the defect. Its periodic images are removed by this study's own solution of Komsa and Pasquarello's model, with a Gaussian charge and a fitted dipole between layers of calculated permittivity, lined up at the far atoms. As a check, HSE06 relaxed each state again in a cell of twice the area, without that search. A layer's band edges are calculated apart, in the same functional on a k-mesh, and lined up by the potential at its inner atoms. They are the bulk material's, and lack a thin layer's confinement, though a monolayer's are those of the lone sheet. A crystal's have r²SCAN's shift from spin–orbit coupling, which nothing else has, and a glass's lie in the tails of its bands. No energy has vibrations or temperature.", "known_errors": "Against 10 measured levels of dangling bonds at Si and SiC under SiO₂, HSE06 was 0.58 eV off on average (28% of the gap). That failed our check, as it did no better between like cases than predicting no change. On Si its +1/0 levels were on average 0.31 eV too low (28%), and its 0/−1 levels 0.13 eV too high (12%). On SiC those of a C adatom over a second-layer C, which may not be the measured centre, were 2.01 eV too high (62%). Against 46 measured levels of main-group defects in bulk crystals, placed in the middle of such stacks' channels, HSE06 gave a value for 43, and was 0.13 eV off on average (7% of the gap). That missed our marks, but beat predicting no change between like cases. Against 24 measured levels of transition metals placed likewise, HSE06 was 0.18 eV off on average (13% of the gap). That passed our check. Against 9 measured levels in insulators, which are less surely assigned, HSE06 gave a value for 7, and was 0.54 eV off on average (8% of the insulator's calculated gap), mostly too low. That missed our marks, but beat predicting no change between like cases. Against 36 measured valence offsets at insulators, HSE06 was 0.73 eV off on average (36% of their size), mostly too low. That missed our marks, but beat predicting no change between like cases. HSE06's isotropic hyperfine couplings were a median of 22% from 9 measured ones. That missed our marks, but beat predicting no change between like cases. A 4×4 k-mesh moved r²SCAN's formation energies of seven defects by up to 0.03 eV (about 1%) in a stack on Si that is 12 Å wide, and a Si vacancy's by 0.18 eV (about 5%) in one of 11 Å. The search for forms had one round unless the method says two, and it can miss a lower one, above all in a glass. After one round, a harder search put some charge over 0.1 eV lower in r²SCAN in 18 of 70 random defects, by 0.55 eV on average (19% of those formation energies) and up to 1.3. After two, a third round did so in 8 of 50 others, by 0.47 eV on average (23% of those formation energies) and up to 1.0. A state with fewer than two unpaired electrons had our DFT code's light search for lower electronic states, and its standard one lowered none of 180 such states. In 139 defects, VASP's r²SCAN levels on the same structures differed by 0.02 eV on average (0.8% of the first layer's HSE06 gap).", "notes": ["In HSE06's charge −1 and −2 the added atom has displaced one of the stack's own, which leaves O174 as the interstitial. ", "A cell of twice the area moves HSE06's energy of charge −2 by +0.16 eV, so the values aren't converged to better than that.", "A level within about 1 eV of an edge of amorphous Al₂O₃ may be that of a carrier which the glass traps by itself, beside the defect.", "In charge −1 it lies 4.9 Å into the amorphous Al₂O₃ from interface 2, amorphous ZrO₂ over amorphous Al₂O₃.", "In charge −2 it lies 4.6 Å into the amorphous Al₂O₃ from interface 2, amorphous ZrO₂ over amorphous Al₂O₃.", "In HSE06 the valence band of amorphous Al₂O₃ reaches into the gap of amorphous ZrO₂, to 0.31 eV, so a level or a Fermi level under that lies in that band."], "conventions": "Edges, levels and orbitals count from each functional's own valence edge of amorphous ZrO₂, where that layer comes nearest to the defect. A formation energy has the Fermi level there, and exchanges atoms with O₂ molecules. Atoms keep their numbers in the clean stack. The near atoms' places count from the defect's centre, with z across the layers. Each is at its periodic image nearest that, so a bond may cross the cell's edge. An IAO charge is an atom's charge in our DFT code's intrinsic atomic orbitals. A distortion includes any shift of whole layers against each other, which so small a cell can exaggerate.", "band_edges_eV": {"HSE06": {"amorphous ZrO₂": {"valence": 0.0, "conduction": 5.06}, "amorphous Al₂O₃": {"valence": 0.31, "conduction": 5.75}}, "HISS": {"amorphous ZrO₂": {"valence": 0.0, "conduction": 5.85}, "amorphous Al₂O₃": {"valence": 0.23, "conduction": 6.74}}, "TASK": {"amorphous ZrO₂": {"valence": 0.0, "conduction": 4.67}, "amorphous Al₂O₃": {"valence": 0.4, "conduction": 6.52}}, "r²SCAN": {"amorphous ZrO₂": {"valence": 0.0, "conduction": 3.99}, "amorphous Al₂O₃": {"valence": 0.44, "conduction": 4.81}}}, "lowest held charges as the Fermi level rises through the gap of amorphous ZrO₂": {"HSE06": ["+2", "0", "−2"], "HISS": ["+2", "0", "−2"], "TASK": ["+2", "0", "−2"]}, "charge_transition_levels": [{"charges": "+2/+1", "eV": {"HSE06": 1.5, "HISS": 1.96, "TASK": 0.83}, "against amorphous ZrO₂": {"in the gap": ["HSE06", "HISS", "TASK"]}, "in_HSE06": {"both_charges_can_be_the_lowest": false, "mass_weighted_distortion_angstrom_root_u": 9.4, "note": "The two charges differ in their bonds, so the distortion and any relaxation energy include that rebonding, which may have a barrier.", "from the edges of amorphous ZrO₂, eV": {"over_valence": 1.5, "under_conduction": 3.56}, "from the edges of amorphous Al₂O₃, eV": {"over_valence": 1.2, "under_conduction": 4.24}, "eV in a cell of twice the area": 1.37}}, {"charges": "+2/0", "eV": {"HSE06": 1.17, "HISS": 1.58, "TASK": 0.53}, "against amorphous ZrO₂": {"in the gap": ["HSE06", "HISS", "TASK"]}, "in_HSE06": {"both_charges_can_be_the_lowest": true, "mass_weighted_distortion_angstrom_root_u": 12.6, "note": "The two charges differ in their bonds, so the distortion and any relaxation energy include that rebonding, which may have a barrier.", "from the edges of amorphous ZrO₂, eV": {"over_valence": 1.17, "under_conduction": 3.89}, "from the edges of amorphous Al₂O₃, eV": {"under_conduction": 4.58}, "eV in a cell of twice the area": 1.11}}, {"charges": "+1/0", "eV": {"HSE06": 0.84, "HISS": 1.2, "TASK": 0.23, "r²SCAN": 0.19}, "against amorphous ZrO₂": {"in the gap": ["HSE06", "HISS", "TASK", "r²SCAN"]}, "in_HSE06": {"both_charges_can_be_the_lowest": false, "mass_weighted_distortion_angstrom_root_u": 7.9, "note": "The two charges differ in their bonds, so the distortion and any relaxation energy include that rebonding, which may have a barrier.", "from the edges of amorphous ZrO₂, eV": {"over_valence": 0.84, "under_conduction": 4.22}, "from the edges of amorphous Al₂O₃, eV": {"over_valence": 0.53, "under_conduction": 4.91}, "at the fixed atoms of charge +1": {"vertical_level_eV": 3.08, "relaxation_energy_eV": 2.24}, "eV in a cell of twice the area": 0.85}}, {"charges": "0/−1", "eV": {"HSE06": 2.17, "HISS": 2.71, "TASK": 1.24, "r²SCAN": 1.18}, "against amorphous ZrO₂": {"in the gap": ["HSE06", "HISS", "TASK", "r²SCAN"]}, "in_HSE06": {"both_charges_can_be_the_lowest": false, "mass_weighted_distortion_angstrom_root_u": 12.0, "note": "The two charges differ in their bonds, so the distortion and any relaxation energy include that rebonding, which may have a barrier.", "from the edges of amorphous ZrO₂, eV": {"over_valence": 2.17, "under_conduction": 2.9}, "from the edges of amorphous Al₂O₃, eV": {"over_valence": 1.86, "under_conduction": 3.58}, "eV in a cell of twice the area": 2.2}}, {"charges": "0/−2", "eV": {"HSE06": 1.96, "HISS": 2.46, "TASK": 1.19, "r²SCAN": 1.14}, "against amorphous ZrO₂": {"in the gap": ["HSE06", "HISS", "TASK", "r²SCAN"]}, "in_HSE06": {"both_charges_can_be_the_lowest": true, "mass_weighted_distortion_angstrom_root_u": 14.7, "note": "The two charges differ in their bonds, so the distortion and any relaxation energy include that rebonding, which may have a barrier.", "from the edges of amorphous ZrO₂, eV": {"over_valence": 1.96, "under_conduction": 3.1}, "from the edges of amorphous Al₂O₃, eV": {"over_valence": 1.66, "under_conduction": 3.78}, "eV in a cell of twice the area": 2.04}}, {"charges": "−1/−2", "eV": {"HSE06": 1.76, "HISS": 2.22, "TASK": 1.15, "r²SCAN": 1.1}, "against amorphous ZrO₂": {"in the gap": ["HSE06", "HISS", "TASK", "r²SCAN"]}, "in_HSE06": {"both_charges_can_be_the_lowest": false, "note": "The two charges differ in their bonds, so the distortion and any relaxation energy include that rebonding, which may have a barrier.", "from the edges of amorphous ZrO₂, eV": {"over_valence": 1.76, "under_conduction": 3.3}, "from the edges of amorphous Al₂O₃, eV": {"over_valence": 1.45, "under_conduction": 3.99}, "at the fixed atoms of charge −1": {"vertical_level_eV": 4.11, "relaxation_energy_eV": 2.35}, "eV in a cell of twice the area": 1.88}}], "U = E(q+1) + E(q−1) − 2E(q), in eV, by q": {"+1": {"HSE06": -0.67, "TASK": -0.61}, "0": {"HSE06": 1.33, "HISS": 1.51, "TASK": 1.01, "r²SCAN": 0.99}, "−1": {"HSE06": -0.41, "HISS": -0.49, "TASK": -0.1, "r²SCAN": -0.08}}, "charge_states": [{"charge": "+2", "formation_energy_eV": {"HSE06": -1.17, "HISS": -2.04}, "in_HSE06": {"net_spin_moment_mu_B": 0, "atoms": [{"atom": "O251", "bonds_angstrom": {"O174": 1.402, "Al143": 1.828, "Al135": 2.102}, "bond_angles_degrees": [98.0, 111.4, 132.9], "iao_charge": -0.42}, {"atom": "Zr7", "bonds_angstrom": {"O249": 2.043, "O84": 2.062, "O102": 2.114, "O207": 2.143, "O193": 2.254, "O114": 2.299, "O52": 2.357}, "iao_charge": 1.57, "iao_charge_in_the_clean_stack": 1.57}, {"atom": "O109", "bonds_angstrom": {"Al170": 1.977, "Zr30": 2.02, "Zr18": 2.124}, "bond_angles_degrees": [94.4, 97.5, 137.7], "iao_charge": -0.82, "iao_charge_in_the_clean_stack": -0.8}, {"atom": "Al135", "bonds_angstrom": {"O68": 1.767, "O182": 1.776, "O189": 1.81, "O173": 1.87, "O251": 2.102}, "iao_charge": 1.31, "iao_charge_in_the_clean_stack": 1.3}, {"atom": "O174", "bonds_angstrom": {"O251": 1.402, "O235": 1.417}, "bond_angles_degrees": [105.3], "iao_charge": 0.02, "iao_charge_in_the_clean_stack": -0.89}, {"atom": "Al138", "bonds_angstrom": {"O67": 1.808, "O205": 1.846, "O223": 1.85, "O76": 1.877, "O224": 1.979}, "iao_charge": 1.33, "iao_charge_in_the_clean_stack": 1.32}, {"atom": "O183", "bonds_angstrom": {"Al165": 1.788, "Al160": 1.853, "Al147": 1.885}, "bond_angles_degrees": [92.1, 104.9, 148.4], "iao_charge": -0.89}, {"atom": "Al139", "bonds_angstrom": {"O76": 1.686, "O112": 1.728, "O185": 1.742, "O235": 1.8}, "bond_angles_degrees": [95.2, 101.9, 106.2, 112.2, 118.1, 120.6], "iao_charge": 1.39, "iao_charge_in_the_clean_stack": 1.33}], "new_bonds_angstrom": {"O60–Al151": 2.03, "O98–Al151": 1.96, "O109–Al170": 1.98, "O115–Al126": 2.16, "O119–Al149": 2.01, "Al135–O251": 2.1, "Al138–O224": 1.98, "Al143–O251": 1.83, "O174–O235": 1.42, "O174–O251": 1.4}, "broken_bonds_angstrom": {"Zr7–O109": 3.11, "Al135–O174": 3.22, "Al138–O183": 2.76, "Al139–O174": 2.49, "Al143–O174": 2.68, "Al151–O235": 2.89}, "largest_move_of_a_host_atom_angstrom": {"within 5 Å": 1.51, "beyond": 0.66}, "included_correction_for_periodic_images_eV": 0.24, "near_atoms_angstrom": {"O251": [0.6, 0.31], "O174": [-0.4, 1.25, 0.37], "Al135": [0.83, -1.72, 0.58], "O235": [-0.3, 2.23, -0.65], "Al143": [2.25, 0.89, 0.6], "O185": [-0.29, -0.17, -2.51], "O182": [-0.15, -2.43, -0.72], "Al139": [-1.02, 1.33, -2.03], "O189": [-0.01, -1.54, 2.17], "O68": [2.45, -1.02, 0.6], "Al164": [-1.07, -1.66, -1.98], "O80": [-2.54, -1.35, -1.02], "O230": [2.03, 0.9, 2.36], "O112": [-2.64, 1.37, -1.42], "O214": [0.68, 3.2], "O203": [1.83, 2.79, 0.68], "O173": [1.17, -3.52, 0.97], "Al147": [0.82, 3.75, -0.45], "O76": [-0.96, 2.48, -3.27], "O183": [1.36, 3.68, -2.25], "O67": [-2.15, 4.15, -1.72], "Al170": [-4.8, 0.36, 1.66], "Al165": [2.44, 2.98, -3.5], "O193": [3.2, -0.54, 4.43], "Al138": [-1.15, 4.35, -3.21], "O223": [0.03, -5.26, -2.89], "Al160": [1.71, 5.5, -2.29], "Zr18": [4.86, -1.46, 3.65], "O205": [-0.72, 4.03, -4.97], "Zr30": [4.9, 2.4, 3.44], "O109": [-5.37, 0.52, 3.54], "O224": [-2.31, -5.07, -3.45], "O102": [3.79, 2.08, 5.17], "Zr7": [4.16, 0.32, 6.27], "O249": [2.79, -0.96, 7.09], "O207": [5.32, -1.4, 5.71], "O84": [-5.11, 1.33, 6.75], "O114": [3.34, 1.93, 7.7], "O52": [5.15, -0.64, 8.19]}}, "change of HSE06's formation energy in a cell of twice the area, eV": 0.13}, {"charge": "+1", "in_HSE06": {"net_spin_moment_mu_B": 1, "atoms": [{"atom": "O251", "bonds_angstrom": {"O174": 1.351, "Al143": 1.855, "Al135": 1.949}, "bond_angles_degrees": [101.9, 115.8, 130.9], "iao_charge": -0.39}, {"atom": "O174", "bonds_angstrom": {"O251": 1.351, "Al139": 2.007}, "bond_angles_degrees": [102.6], "iao_charge": -0.12, "iao_charge_in_the_clean_stack": -0.89}, {"atom": "Al135", "bonds_angstrom": {"O68": 1.787, "O182": 1.791, "O189": 1.834, "O173": 1.843, "O251": 1.949}, "iao_charge": 1.3, "iao_charge_in_the_clean_stack": 1.3}, {"atom": "Al143", "bonds_angstrom": {"O230": 1.76, "O239": 1.814, "O251": 1.855, "O203": 1.926, "O68": 1.957}, "iao_charge": 1.31, "iao_charge_in_the_clean_stack": 1.3}], "new_bonds_angstrom": {"O60–Al151": 2.1, "Al135–O251": 1.95, "Al143–O251": 1.86, "O174–O251": 1.35}, "broken_bonds_angstrom": {"Al135–O174": 2.81, "Al143–O174": 2.92}, "largest_move_of_a_host_atom_angstrom": {"within 5 Å": 1.24, "beyond": 0.22}, "hirshfeld_spins": {"O174": 0.58, "O235": 0.22, "O251": 0.11}, "hyperfine_couplings_MHz": [{"atom": "O174", "isotope": "O-17", "isotropic": -65.5, "principal_values": [-291.3, 46.5, 48.1]}, {"atom": "O235", "isotope": "O-17", "isotropic": -63.0, "principal_values": [-145.2, -22.3, -21.6]}, {"atom": "O251", "isotope": "O-17", "isotropic": -8.6, "principal_values": [-52.3, 11.2, 15.4]}, {"atom": "Al143", "isotope": "Al-27", "isotropic": 17.6, "principal_values": [15.0, 15.3, 22.4]}], "localised_orbitals": [{"eV": 2.26, "spin": "down", "filling": 0.0, "share_on_the_near_atoms": 0.94, "largest_shares": {"O174": 0.56, "O235": 0.21, "O251": 0.12}}], "near_atoms_angstrom": {"O251": [0.64, 0.1, 0.06], "O174": [-0.62, 0.57, 0.11], "Al135": [0.88, -1.76, 0.59], "Al139": [-0.89, 1.29, -1.75], "O185": [-0.21, -0.2, -2.44], "Al143": [2.24, 0.87, 0.62], "O182": [-0.15, -2.44, -0.7], "O189": [-0.01, -1.56, 2.18], "O235": [-0.58, 2.62, -0.58], "Al164": [-1.04, -1.67, -1.99], "O68": [2.53, -1.07, 0.71], "O80": [-2.54, -1.33, -1.08], "O230": [1.97, 0.9, 2.36], "O112": [-2.63, 1.46, -1.39], "O203": [1.83, 2.75, 0.6], "O214": [-0.88, 0.69, 3.21], "O239": [3.52, 1.0, -0.66], "O173": [1.17, -3.54, 0.98]}}, "change of HSE06's formation energy in a cell of twice the area, eV": -0.01, "higher_forms_without_the_electronic_search": {"r²SCAN": [{"eV_higher": 0.09, "net_spin_moment_mu_B": 1, "new_bonds_angstrom": {"O174–O251": 1.34}, "broken_bonds_angstrom": {"Al139–O174": 2.73}}, {"eV_higher": 0.38, "net_spin_moment_mu_B": 1, "new_bonds_angstrom": {"O60–Al151": 2.22, "Al143–O251": 1.88, "O174–O251": 1.33}, "broken_bonds_angstrom": {"Al139–O174": 2.67, "Al143–O174": 2.83}}]}}, {"charge": "0", "formation_energy_eV": {"HSE06": 1.18, "HISS": 1.12}, "in_HSE06": {"net_spin_moment_mu_B": 0, "atoms": [{"atom": "O251", "bonds_angstrom": {"O174": 1.47, "Al135": 1.879, "Al139": 2.065}, "bond_angles_degrees": [62.1, 106.5, 145.8], "iao_charge": -0.46}, {"atom": "Al135", "bonds_angstrom": {"O68": 1.794, "O182": 1.809, "O189": 1.858, "O251": 1.879, "O173": 1.907}, "iao_charge": 1.3, "iao_charge_in_the_clean_stack": 1.3}, {"atom": "O174", "bonds_angstrom": {"O251": 1.47, "Al143": 1.775, "Al139": 1.894}, "bond_angles_degrees": [74.6, 99.0, 147.3], "iao_charge": -0.47, "iao_charge_in_the_clean_stack": -0.89}], "new_bonds_angstrom": {"Al135–O251": 1.88, "Al139–O251": 2.07, "O174–O251": 1.47}, "broken_bonds_angstrom": {"Al135–O174": 2.69}, "largest_move_of_a_host_atom_angstrom": {"within 5 Å": 0.9, "beyond": 0.12}, "localised_orbitals": [{"eV": 0.06, "spin": "both", "filling": 1.0, "share_on_the_near_atoms": 0.85, "largest_shares": {"O174": 0.36, "O251": 0.36}}], "included_correction_for_periodic_images_eV": 0.0, "near_atoms_angstrom": {"O251": [0.0, 0.0, 0.0], "O174": [1.04, 0.69, -0.78], "Al135": [0.72, -1.66, 0.51], "Al139": [-0.6, 1.19, -1.58], "Al143": [2.22, 0.97, 0.52], "O185": [-0.3, -0.3, -2.59], "O189": [-0.1, -1.52, 2.17], "O68": [2.37, -0.98, 0.67], "O182": [-0.16, -2.55, -0.8], "O235": [-0.53, 2.63, -0.46], "Al164": [-1.07, -1.72, -2.03], "O112": [-2.42, 1.32, -1.3], "O80": [-2.53, -1.4, -1.08], "O230": [1.87, 0.96, 2.26], "O214": [-0.91, 0.73, 3.2], "O203": [1.86, 2.87, 0.69], "O173": [1.11, -3.46, 1.01]}}, "change of HSE06's formation energy in a cell of twice the area, eV": 0.0, "higher_forms_without_the_electronic_search": {"r²SCAN": [{"eV_higher": 0.42, "net_spin_moment_mu_B": 0, "new_bonds_angstrom": {"Zr9–O237": 2.32, "Zr38–O251": 2.31, "Al135–O251": 1.86, "O189–O251": 1.46}, "broken_bonds_angstrom": {"Zr36–O237": 2.96, "O86–Al161": 2.82, "Al135–O189": 2.58}}, {"eV_higher": 0.52, "net_spin_moment_mu_B": 0, "new_bonds_angstrom": {"O60–Al151": 2.29, "Al139–O251": 1.88, "O174–O251": 1.47}, "broken_bonds_angstrom": {"Al139–O174": 2.49}}, {"eV_higher": 0.56, "net_spin_moment_mu_B": 0, "new_bonds_angstrom": {"Zr32–O251": 2.23, "Zr34–O251": 2.11, "Al143–O251": 1.91, "O230–O251": 1.5}}, {"eV_higher": 1.1, "net_spin_moment_mu_B": 2, "new_bonds_angstrom": {"O115–Al168": 2.03, "Al135–O251": 1.89, "Al139–O251": 1.96, "Al143–O251": 1.96, "Al146–O174": 1.96}, "broken_bonds_angstrom": {"O96–Al146": 2.87, "Al135–O174": 3.52}}]}}, {"charge": "−1", "formation_energy_eV": {"HSE06": 3.34, "HISS": 3.84, "r²SCAN": 2.23}, "in_HSE06": {"net_spin_moment_mu_B": 1, "atoms": [{"atom": "O251", "bonds_angstrom": {"Al143": 1.8, "Al135": 1.862, "Al139": 1.898}, "bond_angles_degrees": [98.1, 122.7, 136.7], "iao_charge": -0.89}, {"atom": "O174", "bonds_angstrom": {"Al165": 1.873, "Al126": 1.915}, "bond_angles_degrees": [132.7], "iao_charge": -0.53, "iao_charge_in_the_clean_stack": -0.89}, {"atom": "Al135", "bonds_angstrom": {"O68": 1.79, "O182": 1.805, "O251": 1.862, "O189": 1.863, "O173": 2.02}, "iao_charge": 1.3, "iao_charge_in_the_clean_stack": 1.3}, {"atom": "Al139", "bonds_angstrom": {"O185": 1.802, "O235": 1.815, "O76": 1.844, "O112": 1.88, "O251": 1.898}, "iao_charge": 1.32, "iao_charge_in_the_clean_stack": 1.33}, {"atom": "Al143", "bonds_angstrom": {"O230": 1.776, "O251": 1.8, "O239": 1.821, "O203": 1.982, "O68": 2.001}, "iao_charge": 1.3, "iao_charge_in_the_clean_stack": 1.3}], "new_bonds_angstrom": {"O115–Al168": 1.92, "Al126–O174": 1.91, "Al135–O251": 1.86, "Al139–O251": 1.9, "Al143–O251": 1.8, "Al165–O174": 1.87}, "broken_bonds_angstrom": {"Al135–O174": 4.39, "Al139–O174": 2.92, "Al143–O174": 2.9}, "largest_move_of_a_host_atom_angstrom": {"within 5 Å": 3.05, "beyond": 0.41}, "hirshfeld_spins": {"O174": 0.72, "O115": 0.14}, "hyperfine_couplings_MHz": [{"atom": "O174", "isotope": "O-17", "isotropic": -48.3, "principal_values": [-297.8, 75.6, 77.3]}, {"atom": "O115", "isotope": "O-17", "isotropic": -44.4, "principal_values": [-95.6, -18.9, -18.7]}, {"atom": "O239", "isotope": "O-17", "isotropic": -28.6, "principal_values": [-61.7, -12.1, -12.0]}, {"atom": "Al165", "isotope": "Al-27", "isotropic": -35.6, "principal_values": [-37.5, -37.2, -32.0]}], "localised_orbitals": [{"eV": 3.52, "spin": "down", "filling": 0.0, "share_on_the_near_atoms": 0.8, "largest_shares": {"O174": 0.68, "O115": 0.13}}], "included_correction_for_periodic_images_eV": 0.05, "near_atoms_angstrom": {"O251": [0.58, 0.21, -0.17], "Al135": [-1.53, 0.47], "Al139": [-0.4, 1.09, -1.53], "Al143": [2.08, 0.9, 0.55], "O189": [-0.09, -1.48, 2.12], "O185": [-0.12, -0.36, -2.57], "O182": [-0.14, -2.48, -0.77], "O235": [-0.37, 2.58, -0.5], "O68": [2.43, -1.04, 0.89], "O112": [-2.25, 1.23, -1.24], "Al164": [-1.02, -1.74, -2.09], "O80": [-2.47, -1.4, -1.12], "O230": [1.88, 1.0, 2.32], "O214": [0.74, 3.21], "O203": [1.88, 2.87, 0.66], "O174": [2.4, 1.48, -2.27], "O173": [1.12, -3.45, 0.99], "O76": [-0.59, 2.09, -3.07], "O239": [3.63, 0.96, -0.4], "Al126": [3.59, 0.0, -2.05], "Al165": [2.31, 2.86, -3.53]}}, "change of HSE06's formation energy in a cell of twice the area, eV": 0.03, "higher_forms_without_the_electronic_search": {"r²SCAN": [{"eV_higher": 0.27, "net_spin_moment_mu_B": 1, "new_bonds_angstrom": {"O115–Al168": 2.05, "Al135–O251": 1.86, "Al139–O251": 1.95, "Al143–O251": 1.89, "Al146–O174": 2.05}, "broken_bonds_angstrom": {"O96–Al146": 2.87, "Al135–O174": 3.49}}, {"eV_higher": 0.37, "net_spin_moment_mu_B": 1, "new_bonds_angstrom": {"O115–Al168": 2.03, "Al135–O251": 1.84, "Al139–O251": 1.95, "Al143–O251": 1.93}, "broken_bonds_angstrom": {"Al135–O174": 3.45}}, {"eV_higher": 0.61, "net_spin_moment_mu_B": 1, "new_bonds_angstrom": {"O115–Al168": 1.9, "O119–Al146": 2.26, "Al135–O251": 1.86, "Al139–O251": 1.92, "Al143–O251": 1.93, "Al154–O241": 2.03, "Al165–O174": 1.81}, "broken_bonds_angstrom": {"O78–Al165": 2.54, "Al135–O174": 3.9, "Al137–O241": 2.85}}]}}, {"charge": "−2", "formation_energy_eV": {"HSE06": 5.11, "HISS": 6.05, "r²SCAN": 3.34}, "in_HSE06": {"net_spin_moment_mu_B": 0, "atoms": [{"atom": "O251", "bonds_angstrom": {"Al143": 1.785, "Al135": 1.813, "Al139": 1.945}, "bond_angles_degrees": [101.1, 115.5, 141.5], "iao_charge": -0.89}, {"atom": "O68", "bonds_angstrom": {"Al122": 1.756, "Al135": 1.821, "Zr34": 2.374}, "bond_angles_degrees": [96.4, 121.6, 141.9], "iao_charge": -0.91, "iao_charge_in_the_clean_stack": -0.91}, {"atom": "Al143", "bonds_angstrom": {"O230": 1.781, "O239": 1.784, "O251": 1.785, "O203": 1.839}, "bond_angles_degrees": [85.4, 104.5, 105.1, 115.0, 116.8, 127.2], "iao_charge": 1.31, "iao_charge_in_the_clean_stack": 1.3}, {"atom": "O112", "bonds_angstrom": {"Al166": 1.711, "Al151": 1.726}, "bond_angles_degrees": [139.8], "iao_charge": -0.93, "iao_charge_in_the_clean_stack": -0.91}, {"atom": "Al139", "bonds_angstrom": {"O185": 1.79, "O235": 1.831, "O76": 1.856, "O174": 1.941, "O251": 1.945}, "iao_charge": 1.28, "iao_charge_in_the_clean_stack": 1.33}, {"atom": "Al130", "bonds_angstrom": {"O206": 1.748, "O69": 1.762, "O231": 1.788, "O181": 1.814}, "bond_angles_degrees": [86.3, 105.1, 106.5, 107.6, 110.4, 136.6], "iao_charge": 1.39, "iao_charge_in_the_clean_stack": 1.35}, {"atom": "O243", "bonds_angstrom": {"Al157": 1.699, "Al127": 1.707}, "bond_angles_degrees": [159.5], "iao_charge": -0.95, "iao_charge_in_the_clean_stack": -0.9}, {"atom": "Al135", "bonds_angstrom": {"O251": 1.813, "O68": 1.821, "O182": 1.827, "O189": 1.847, "O173": 1.986}, "iao_charge": 1.28, "iao_charge_in_the_clean_stack": 1.3}], "new_bonds_angstrom": {"Zr34–O68": 2.37, "O115–Al168": 1.84, "Al126–O174": 1.94, "Al135–O251": 1.81, "Al139–O251": 1.94, "Al143–O251": 1.78, "Al165–O174": 1.88}, "broken_bonds_angstrom": {"O68–Al143": 2.64, "O112–Al139": 2.31, "Al130–O243": 2.91, "Al135–O174": 4.11, "Al143–O174": 2.45}, "largest_move_of_a_host_atom_angstrom": {"within 5 Å": 2.6, "beyond": 0.48}, "included_correction_for_periodic_images_eV": 0.19, "near_atoms_angstrom": {"O251": [0.75, 0.1, -0.16], "Al135": [0.8, -1.59, 0.5], "Al139": [0.07, 1.13, -1.66], "Al143": [2.01, 1.21, 0.47], "O235": [-0.25, 2.5, -0.49], "O182": [-0.17, -2.47, -0.78], "O189": [-0.16, -1.54, 2.08], "O185": [-0.07, -0.36, -2.64], "Al164": [-1.01, -1.69, -2.1], "O112": [-2.22, 1.24, -1.39], "O68": [2.37, -1.25, 1.35], "O80": [-2.48, -1.38, -1.17], "O230": [1.86, 1.11, 2.24], "O174": [1.95, 1.5, -1.96], "O214": [-0.83, 0.73, 3.16], "Al151": [-2.0, 2.76, -0.59], "O203": [1.87, 3.02, 0.71], "Zr34": [1.41, -0.48, 3.38], "O239": [3.63, 0.97, -0.22], "Al166": [-3.42, 0.04, -1.59], "O173": [1.06, -3.5, 0.96], "O76": [-0.43, 2.16, -3.12], "Al122": [3.92, -1.62, 0.6], "O69": [-3.89, -0.59, -3.22], "O231": [4.62, 0.74, -2.91], "Al157": [-3.16, -1.89, -4.33], "Al130": [-5.23, 0.11, -4.12], "O243": [-3.14, -1.04, -5.8], "O181": [-4.76, 1.84, -4.4], "O206": [5.03, -1.18, -5.05], "Al127": [-2.88, 0.24, -6.91]}}, "change of HSE06's formation energy in a cell of twice the area, eV": 0.16, "higher_forms_without_the_electronic_search": {"r²SCAN": [{"eV_higher": 0.42, "net_spin_moment_mu_B": 0, "new_bonds_angstrom": {"O115–Al168": 1.94, "Al126–O174": 1.89, "Al135–O251": 1.78, "Al139–O251": 1.88, "Al143–O251": 1.91}, "broken_bonds_angstrom": {"O86–Al161": 2.54, "Al130–O243": 2.95, "Al135–O174": 3.57}}]}}], "to_add_to_HSE06's_formation_energies_eV": {"with O from amorphous Al₂O₃ that is in equilibrium with the element Al": 5.0}, "agreement_of_the_functionals": {"formation_energies_of_one_sign": "4 of 5"}, "run_times": ["r²SCAN relaxation in our DFT code, 34 runs (250 to 251 atoms): 46 to 875 s each on 16 vCPUs (AMD EPYC, AMD EPYC 9755, Intel Xeon, Intel Xeon 6975P-C).", "search of the defect's forms with the learned potential PET-MAD, 2 runs (251 atoms): 465 to 828 s each on 16 vCPUs (AMD EPYC).", "r²SCAN single point with a search for lower states in our DFT code, 5 runs (250 to 251 atoms): 138 to 581 s each on 16 vCPUs (AMD EPYC, AMD EPYC 9755, Intel Xeon 6975P-C).", "r²SCAN rough single points on the proposed forms in our DFT code, 8 runs (251 atoms): 79 to 190 s each on 16 vCPUs (AMD EPYC, Intel Xeon, Intel Xeon 6975P-C).", "relaxations with a learned potential, and not DFT, 7 runs (251 atoms): 9 to 23 s each on one shared H100.", "HSE06 relaxation in our DFT code, 7 runs (250 to 251 atoms): 352 to 2,139 s each on 16 vCPUs (AMD EPYC, Intel Xeon).", "HSE06 single point with a search for lower states in our DFT code, 9 runs (250 to 251 atoms): 613 to 3,499 s each on 32 vCPUs (AMD EPYC, Intel Xeon).", "HISS single point with a search for lower states in our DFT code, 6 runs (250 to 251 atoms): 638 to 1,478 s each on 32 vCPUs (AMD EPYC, Intel Xeon).", "TASK single point with a search for lower states in our DFT code, 6 runs (250 to 251 atoms): 159 to 261 s each on 16 vCPUs (AMD EPYC, Intel Xeon).", "HSE06 relaxation in our DFT code, 6 runs (500 to 501 atoms): 23 to 131 s each on one H100."]}